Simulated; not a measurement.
{"material": "amorphous SiO₂/largely crystalline HfO₂ with an oxide layer of 75% Al and 25% Sc", "family": "dipole layers between amorphous silica and largely crystalline hafnia", "design": {"dopant": "Sc", "codopant": "Al", "share": 75}, "added_cations_1e14_per_cm2": {"Al": 5.44, "Sc": 1.81}, "method": "Learned potentials made this structure. NEP89 quenched the two films, and PET-MAD relaxed them, and then, with every mass set to 25 u, melted the middle of the stack at 5000 K, held it at 3200 K for 4.5 ps, cooled it to 1400 K in 9 ps and then to 100 K, and relaxed it. r²SCAN at 500 eV (PAW, Γ point, dipole correction) then relaxed it for up to 12 steps, towards 0.12 eV/Å. Atoms tagged 0 stayed where the potentials put them, and those tagged 2 moved as one body. The undoped stacks' and crystalline oxides' values were calculated beforehand in the DFT code, with the same PAW files. A threshold shift is the vacuum step of a blank, which is the same stack with a layer of HfO₂, less this stack's.", "check_against_measurements": "This method missed its check: for six elements, differences between mean shifts were 0.32 V off, where 0.25 was allowed and predicting no change gives 0.44. That supports a large change's direction, and not its size. The other quantities are unchecked. Measured with Al alone, in other stacks: +40 mV for each 10¹⁴/cm² (Suarez-Segovia et al., IEEE Electron Device Letters), and +0.12 V for 0.56 nm of its oxide (Zheng et al., IEEE Transactions on Electron Devices, 2022). Measured with Sc alone, in other stacks: −0.05 V for a whole film of its oxide, with fixed charge taken out (Adachi et al., ECS Transactions 11(4), 157, 2007).", "limits": "There is no silicon channel, gate metal or fixed charge, and the layer was put at the interface by hand. The potentials have no explicit long-range electrostatics. PET-MAD's energies favour large dipoles more than r²SCAN's do, so it probably exaggerates differences between layers. The slab's free faces can set its gap. The melt's height is fixed by an assumed volume for each oxide, which the added thickness mostly repeats.", "note": "This is one small glass. Its step scatters from glass to glass by 0.6 to 1.2 V, depending on the layer, so only the mean of many is a prediction. A state's shares are as the DFT code divides it among the atoms, and another division would give other shares.", "zero_of_the_shifts": "The blank only adds HfO₂ to HfO₂, which should shift nothing, yet its vacuum step lies 0.26 ± 0.05 V from that of the stack with no layer, for an unknown cause. So the zero of these shifts is unsure by about that much, and those from the blank were mostly more negative than the measured ones.", "threshold_shift_of_all_cells_V": {"mean": 0.098, "standard_error": 0.076, "cells": 128, "mean_from_the_stack_with_no_layer": 0.363}, "r2SCAN": {"vacuum_step_hafnia_less_silica_eV": -2.069, "slab_gap_eV": 3.877, "highest_filled_state_shares": {"O": 0.95, "Si": 0.03, "Hf": 0.01, "Al": 0.01, "Sc": 0.0}, "lowest_empty_state_shares": {"O": 0.39, "Si": 0.0, "Hf": 0.61, "Al": 0.0, "Sc": 0.0}, "threshold_shift_V": 1.295, "largest_force_left_eV_per_angstrom": 0.062, "dopants": {"Al": {"effective_coordination_number": 4.26, "oxygen_bond_angstrom": 1.809, "share_of_its_oxygens_on_Si": 0.24, "share_of_its_oxygens_on_Hf": 0.71}, "Sc": {"effective_coordination_number": 4.39, "oxygen_bond_angstrom": 2.057, "share_of_its_oxygens_on_Si": 0.1, "share_of_its_oxygens_on_Hf": 0.9}}, "Si_O_Si_bridges": 44, "oxygens_on_one_Si": 8, "O_O_bonds": 0}, "structure_from_the_learned_potentials": {"cell_angstrom": [10.5, 10.5, 29.0], "elements": "O O O O O O Si O O O O Si O Si O O O O O O Si Si O O O Si O O Si Si O O Si O O O Si Si O O O Si O Si O Si O O O O O Si Si Si O O Si Si O Si O Si O Si O O O Si O O O Si O O O Hf O O O Hf Hf Hf O O O Hf Hf O O O O O O O O O O O Hf O O Hf O Hf O Hf O O Hf Hf O O Hf O O Hf Hf Hf O O O O O Hf Hf Hf O O O O O O Hf O O O Hf Hf O O Hf Hf O O Al O Al Sc O Sc Al Al O O Al O O Al O O O O O O", "tags": "10001101011011010100010001101011110100110100101110011000110110110010001012112222121121221212222111111221211221212112211222212111121221121112221211111111111111111111", "positions_angstrom": [[0.027, 5.699, 12.712], [0.661, 9.747, 8.428], [6.392, 0.08, 6.163], [7.056, 6.276, 8.053], [7.638, 2.547, 12.191], [6.867, 3.962, 9.945], [3.548, 4.322, 8.675], [1.761, 0.96, 13.194], [1.014, 5.761, 5.805], [2.243, 9.006, 10.711], [6.577, 9.248, 13.271], [2.032, 4.522, 6.104], [3.732, 7.166, 11.547], [6.376, 9.986, 10.093], [0.21, 8.219, 6.31], [8.691, 2.124, 9.735], [8.786, 9.761, 7.153], [3.728, 5.344, 9.863], [6.623, 9.384, 8.577], [3.448, 2.837, 9.322], [7.683, 5.137, 8.984], [3.686, 8.762, 11.444], [4.848, 4.446, 7.705], [6.923, 8.059, 6.228], [3.56, 4.6, 5.452], [10.237, 6.223, 9.77], [4.978, 5.039, 12.29], [0.083, 6.417, 8.216], [1.608, 10.144, 9.747], [8.781, 2.547, 8.177], [7.62, 9.327, 10.912], [2.445, 4.874, 12.137], [8.475, 1.993, 13.48], [3.691, 9.16, 13.027], [0.452, 0.403, 6.05], [0.534, 3.058, 12.005], [10.4, 6.648, 6.606], [6.131, 1.59, 6.73], [0.624, 4.958, 10.254], [8.861, 7.884, 12.859], [1.228, 3.154, 5.655], [0.889, 4.611, 11.816], [7.602, 1.926, 7.29], [0.953, 1.858, 6.616], [0.006, 7.462, 10.782], [5.069, 4.354, 6.099], [8.668, 5.9, 9.995], [4.963, 9.406, 10.667], [7.237, 5.016, 13.499], [2.431, 1.623, 7.225], [10.278, 2.245, 7.67], [0.633, 1.429, 12.16], [7.33, 2.476, 10.581], [3.51, 1.493, 8.418], [5.62, 2.829, 5.778], [5.017, 1.381, 7.884], [7.429, 8.394, 12.229], [6.089, 6.005, 12.998], [8.871, 6.285, 6.12], [3.72, 5.585, 11.455], [0.808, 0.705, 10.704], [7.275, 6.494, 6.461], [6.646, 7.017, 11.844], [10.326, 7.336, 12.412], [2.263, 4.556, 7.716], [8.531, 4.134, 8.045], [6.398, 1.138, 10.294], [10.399, 9.663, 6.982], [6.222, 5.468, 5.706], [3.064, 0.186, 9.227], [0.867, 8.241, 13.216], [7.186, 9.444, 7.042], [9.396, 9.433, 16.186], [4.108, 10.182, 23.536], [4.414, 8.952, 18.699], [9.298, 7.878, 19.43], [9.345, 2.535, 21.534], [7.604, 7.742, 23.49], [7.61, 10.184, 23.538], [5.856, 3.783, 23.118], [5.946, 2.089, 19.351], [7.607, 1.124, 22.013], [0.656, 4.788, 16.224], [7.589, 1.088, 19.937], [4.106, 2.489, 23.485], [0.255, 10.459, 17.214], [4.111, 6.369, 22.012], [9.358, 0.005, 21.724], [5.469, 6.224, 17.885], [4.105, 4.932, 23.544], [1.831, 3.378, 14.565], [2.351, 2.529, 21.533], [0.611, 4.929, 23.548], [9.352, 7.783, 21.533], [5.86, 0.006, 21.721], [4.969, 3.705, 18.408], [3.818, 1.396, 15.301], [5.545, 6.88, 14.25], [2.404, 2.436, 19.375], [7.582, 6.565, 19.921], [9.781, 6.954, 17.688], [5.86, 9.034, 23.11], [5.853, 2.532, 21.53], [2.407, 8.507, 14.413], [7.606, 4.934, 23.548], [9.216, 2.297, 19.294], [7.958, 5.731, 16.194], [0.601, 2.487, 23.489], [9.354, 3.784, 23.123], [5.86, 7.588, 19.296], [5.859, 5.253, 21.728], [4.098, 1.425, 19.95], [7.607, 6.372, 22.018], [2.491, 6.639, 17.864], [4.072, 6.575, 19.9], [2.361, 9.031, 23.111], [0.611, 6.366, 22.016], [4.628, 2.758, 16.469], [2.441, 6.615, 14.832], [2.367, 7.778, 21.526], [7.6, 2.49, 23.491], [4.114, 7.74, 23.484], [9.359, 5.257, 21.736], [2.561, 7.973, 19.32], [4.107, 1.12, 22.011], [0.677, 5.473, 18.141], [0.649, 1.533, 19.731], [9.076, 1.242, 17.572], [7.552, 8.366, 18.243], [0.616, 7.737, 23.482], [5.698, 1.113, 17.462], [2.359, 5.251, 21.726], [9.358, 9.035, 23.116], [7.63, 1.235, 14.614], [0.667, 6.834, 19.843], [0.609, 10.178, 23.541], [8.243, 7.766, 16.458], [3.663, 10.242, 17.079], [2.38, 4.354, 18.88], [2.356, 0.003, 21.722], [0.606, 1.119, 22.015], [2.357, 3.782, 23.118], [1.883, 10.084, 15.74], [5.86, 7.781, 21.526], [5.589, 8.604, 14.548], [2.031, 9.595, 18.184], [3.82, 5.308, 18.131], [6.848, 4.789, 17.731], [3.596, 4.518, 16.418], [7.62, 0.348, 16.315], [0.216, 3.288, 15.349], [2.079, 1.448, 14.833], [9.696, 1.116, 12.902], [10.064, 9.549, 18.938], [7.68, 4.433, 15.003], [6.468, 3.606, 16.053], [9.09, 3.312, 14.509], [2.28, 4.971, 15.301], [0.589, 1.681, 15.948], [2.988, 1.704, 17.617], [7.49, 3.432, 19.003], [6.814, 9.002, 15.84], [4.201, 9.002, 15.615], [10.107, 3.995, 18.785]]}, "structure_after_r2SCAN": {"cell_angstrom": [10.5, 10.5, 29.0], "elements": "O O O O O O Si O O O O Si O Si O O O O O O Si Si O O O Si O O Si Si O O Si O O O Si Si O O O Si O Si O Si O O O O O Si Si Si O O Si Si O Si O Si O Si O O O Si O O O Si O O O Hf O O O Hf Hf Hf O O O Hf Hf O O O O O O O O O O O Hf O O Hf O Hf O Hf O O Hf Hf O O Hf O O Hf Hf Hf O O O O O Hf Hf Hf O O O O O O Hf O O O Hf Hf O O Hf Hf O O Al O Al Sc O Sc Al Al O O Al O O Al O O O O O O", "tags": "10001101011011010100010001101011110100110100101110011000110110110010001012112222121121221212222111111221211221212112211222212111121221121112221211111111111111111111", "positions_angstrom": [[0.03, 5.674, 12.698], [0.661, 9.747, 8.428], [6.392, 0.08, 6.163], [7.056, 6.276, 8.053], [7.632, 2.52, 12.154], [6.857, 3.962, 9.936], [3.548, 4.322, 8.675], [1.778, 0.914, 13.078], [1.014, 5.761, 5.805], [2.235, 8.984, 10.67], [6.544, 9.243, 13.161], [2.032, 4.522, 6.104], [3.712, 7.164, 11.562], [6.386, 9.989, 10.076], [0.21, 8.219, 6.31], [8.683, 2.118, 9.731], [8.786, 9.761, 7.153], [3.721, 5.362, 9.849], [6.623, 9.384, 8.577], [3.448, 2.837, 9.322], [7.683, 5.137, 8.984], [3.69, 8.758, 11.386], [4.848, 4.446, 7.705], [6.923, 8.059, 6.228], [3.56, 4.6, 5.452], [10.232, 6.216, 9.761], [4.985, 5.033, 12.255], [0.083, 6.417, 8.216], [1.61, 10.136, 9.718], [8.781, 2.547, 8.177], [7.659, 9.344, 10.872], [2.444, 4.853, 12.109], [8.505, 1.942, 13.395], [3.694, 9.197, 12.952], [0.452, 0.403, 6.05], [0.521, 3.041, 11.978], [10.4, 6.648, 6.606], [6.131, 1.59, 6.73], [0.619, 4.948, 10.232], [8.823, 7.831, 12.86], [1.228, 3.154, 5.655], [0.886, 4.591, 11.784], [7.602, 1.926, 7.29], [0.953, 1.858, 6.616], [-0.002, 7.45, 10.784], [5.069, 4.354, 6.099], [8.668, 5.895, 9.997], [4.974, 9.377, 10.615], [7.342, 5.013, 13.308], [2.431, 1.623, 7.225], [10.278, 2.245, 7.67], [0.635, 1.406, 12.084], [7.313, 2.47, 10.552], [3.51, 1.493, 8.418], [5.62, 2.829, 5.778], [5.017, 1.381, 7.884], [7.43, 8.385, 12.156], [6.152, 5.986, 12.884], [8.871, 6.285, 6.12], [3.716, 5.586, 11.439], [0.795, 0.716, 10.623], [7.275, 6.494, 6.461], [6.642, 7.021, 11.721], [10.305, 7.308, 12.405], [2.263, 4.556, 7.716], [8.531, 4.134, 8.045], [6.377, 1.134, 10.275], [10.399, 9.663, 6.982], [6.222, 5.468, 5.706], [3.064, 0.186, 9.227], [0.818, 8.219, 13.238], [7.186, 9.444, 7.042], [9.506, 9.411, 16.001], [4.2, 10.135, 23.286], [4.518, 8.931, 18.515], [9.388, 7.816, 19.175], [9.436, 2.488, 21.284], [7.696, 7.695, 23.24], [7.702, 10.138, 23.289], [5.947, 3.736, 22.868], [6.033, 2.08, 19.119], [7.699, 1.077, 21.763], [0.757, 4.786, 15.977], [7.667, 1.06, 19.698], [4.197, 2.442, 23.236], [0.345, 10.441, 17.048], [4.202, 6.322, 21.762], [9.449, -0.042, 21.475], [5.547, 6.212, 17.63], [4.196, 4.885, 23.294], [1.941, 3.312, 14.403], [2.442, 2.482, 21.283], [0.702, 4.882, 23.298], [9.444, 7.736, 21.283], [5.951, -0.041, 21.471], [5.08, 3.696, 18.171], [3.925, 1.335, 15.104], [5.668, 6.84, 14.172], [2.482, 2.423, 19.134], [7.661, 6.491, 19.669], [9.908, 6.933, 17.428], [5.952, 8.987, 22.861], [5.945, 2.485, 21.28], [2.454, 8.482, 14.308], [7.697, 4.887, 23.298], [9.308, 2.278, 19.069], [8.081, 5.692, 16.007], [0.692, 2.44, 23.239], [9.446, 3.737, 22.873], [5.958, 7.556, 19.041], [5.951, 5.206, 21.478], [4.178, 1.401, 19.705], [7.699, 6.325, 21.768], [2.595, 6.624, 17.62], [4.176, 6.526, 19.658], [2.453, 8.984, 22.861], [0.703, 6.319, 21.766], [4.727, 2.733, 16.224], [2.558, 6.581, 14.637], [2.458, 7.731, 21.276], [7.692, 2.444, 23.241], [4.206, 7.693, 23.234], [9.45, 5.21, 21.486], [2.659, 7.931, 19.095], [4.199, 1.073, 21.761], [0.792, 5.448, 17.89], [0.743, 1.479, 19.479], [9.161, 1.203, 17.385], [7.667, 8.303, 18.002], [0.707, 7.69, 23.233], [5.785, 1.087, 17.259], [2.45, 5.204, 21.476], [9.45, 8.988, 22.866], [7.65, 1.196, 14.522], [0.766, 6.778, 19.603], [0.7, 10.131, 23.292], [8.378, 7.735, 16.187], [3.765, 10.235, 16.932], [2.498, 4.337, 18.641], [2.447, -0.044, 21.472], [0.698, 1.072, 21.766], [2.448, 3.736, 22.868], [1.969, 10.085, 15.606], [5.952, 7.734, 21.276], [5.639, 8.561, 14.467], [2.132, 9.582, 18.035], [3.922, 5.291, 17.878], [6.94, 4.779, 17.523], [3.702, 4.492, 16.184], [7.687, 0.294, 16.204], [0.312, 3.258, 15.164], [2.17, 1.408, 14.694], [9.703, 1.052, 12.806], [10.138, 9.497, 18.744], [7.78, 4.419, 14.811], [6.56, 3.6, 15.84], [9.159, 3.26, 14.373], [2.387, 4.931, 15.06], [0.676, 1.673, 15.805], [3.089, 1.714, 17.39], [7.595, 3.404, 18.776], [6.898, 8.969, 15.696], [4.26, 8.933, 15.522], [10.244, 3.951, 18.537]]}, "run_times": ["melt and quench of 2 cells with the learned potential PET-MAD, 64 runs (164 atoms): 2,439 to 7,395 s each on 4 vCPUs (AMD EPYC, Intel Xeon).", "r²SCAN relaxation, 128 runs (164 atoms): 96 to 941 s each on 16 vCPUs (AMD EPYC, Intel Xeon).", "HSE06 single point, 4 runs (164 atoms): 360 to 808 s each on 16 vCPUs (AMD EPYC, Intel Xeon)."]}